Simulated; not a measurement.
{"formula": "Mg2SnGeN4", "space_group": "Pmn2_1", "property": "surface energy and band edges", "of": {"face": "(1 1 0)", "termination": "SnN, with Mg at 0.26 Å beneath it as cut"}, "method": {"name": "r²SCAN on a slab, with HSE06 for the band edges that are marked so", "program": "dft", "known_error": "In our tests on ten faces, ionisation energies were on average 0.4 eV off in HSE06 and 0.8 in r²SCAN, and up to 1.1 and 1.7 too low (MgO), and seven faces' affinities 0.3 and 0.4 eV off on average, and up to 0.9 and 1.2; the surface energy is untested."}, "notes": ["The band edges are the crystal's own, and leave out the face's states in the gap.", "The cut breaks 8.6 Mg–N (2.08 Å) and 4.3 Sn–N (2.09 Å) bonds per nm², for the two new faces together.", "The slab is bare and stoichiometric. A learned potential (PET-OMat) chose its cut and starting positions, from which r²SCAN relaxed it, with its middle held. A reconstruction may have been missed.", "The values leave out spin–orbit coupling.", "The remaining notes are on the crystal's structure and ground state.", "The gap in r²SCAN is typically 20 to 30% too narrow, by our tests."], "structure": {"cell": {"a": 6.532, "b": 5.856, "c": 5.329}, "sites": [["Mg", "4b", 0.249, 0.1658, 0], ["Sn", "2a", 0, 0.3462, 0.4962], ["Ge", "2a", 0, 0.6665, 0.9935], ["N", "2a", 0, 0.364, 0.1066], ["N", "2a", 0, 0.6693, 0.6445], ["N", "4b", 0.2337, 0.824, 0.1063]], "relaxed_in": "r²SCAN", "starting_structure": "a calculated one from the Alexandria database", "slab": {"atoms": 80, "thickness_A": 21.8, "surface_cell": {"a": 5.33, "b": 8.77, "gamma": 90.0}}}, "values": {"surface_energy_J_per_m2": 1.76, "ionisation_energy_eV": 4.96, "electron_affinity_eV": 3.01, "ionisation_energy_hse06_eV": 5.38, "electron_affinity_hse06_eV": 2.65, "gap_at_face_eV": 1.02, "filled_surface_states_above_valence_top_eV": 0.51, "empty_surface_states_below_conduction_bottom_eV": 0.41, "tensile_surface_stress_averaged_over_directions_N_per_m": -0.2, "outer_atoms_move_out_from_slab_middle_A": {"N": -0.01, "Sn": -0.25}}, "ground_state": {"method": "r²SCAN", "program": "dft", "energy_above_hull_meV_per_atom": 19, "magnetic_order": "none"}, "notes_on_the_results": {"notes": ["Another cut of this face gives 1.7 J/m²."]}, "run_times": {"this_property": ["The learned potential PET-OMat, first guess at the structure, which DFT may not use (16 atoms): 11 s on 4 vCPUs (AMD EPYC).", "The learned potential PET-OMat, screening and relaxations of candidate slabs, 4 runs (at most 128 atoms): from 88 s (1 face) to 5.1 min (13 faces) on 16 vCPUs, summing to 11 min.", "r²SCAN relaxation in a fixed cell, 2 runs (cell with vacuum): 66 s (32 atoms, 12 k-points, 4 steps) and 90 s (48 atoms, 8 k-points, 5 steps) on 4 vCPUs (Intel Xeon).", "r²SCAN single point, 4 runs: from 12 s (16 atoms, 80 k-points) to 43 s (48 atoms, 12 k-points, cell with vacuum) on 4 vCPUs, summing to 1.7 min.", "r²SCAN relaxation in a fixed cell, 4 runs (cell with vacuum): from 22 s (48 atoms, 12 k-points, 4 steps) to 2.2 min (80 atoms, 8 k-points, 4 steps) on 16 vCPUs (Intel Xeon), summing to 4.3 min.", "r²SCAN single point, 11 runs: from 20 s (48 atoms, 16 k-points, cell with vacuum) to 3.0 min (48 atoms, 110 k-points, cell with vacuum) on 16 vCPUs (Intel Xeon), summing to 13 min.", "r²SCAN single point, 5 runs: from 17 s (16 atoms, 4×4×4 k-mesh) to 41 s (48 atoms, 6 k-points, cell with vacuum) on 4 vCPUs (Intel Xeon), summing to 2.2 min.", "r²SCAN single point with band energies, 3 runs (bands at 22 k-points, cell with vacuum): from 79 s (48 atoms, 16 k-points) to 4.3 min (80 atoms, 24 k-points) on 16 vCPUs (Intel Xeon), summing to 7.9 min.", "r²SCAN single point with band energies, 2 runs (16 atoms, bands at 1 k-point): 11 s (36 k-points) and 13 s (54 k-points) on 4 vCPUs (Intel Xeon).", "HSE06 single point with band energies (16 atoms, 54 k-points, bands at 2 k-points): 23 s on 16 vCPUs (Intel Xeon).", "HSE06 single point, 3 runs (cell with vacuum): from 63 s (32 atoms, 6 k-points) to 3.3 min (48 atoms, 8 k-points) on 16 vCPUs (Intel Xeon), summing to 6.1 min.", "Together these used 12 vCPU-hours.", "These runs were for 5 cuts of its faces together."]}}